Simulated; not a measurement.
{"formula": "Ba2CaAlSn2", "space_group": "Ibam", "property": "optical response and colour of a metal", "method": {"name": "r²SCAN", "program": "dft", "known_error": "In our tests on 21 metals, its reflectance near 633 nm missed the measured one by 4 percentage points in the median, but by 19 to 28 in copper, TiN and AuAl₂, and in an earlier test by 38 in VN."}, "notes": ["The spectrum is that of independent particles, without local fields or spin–orbit coupling. The free electrons' damping isn't calculated, but taken as 0.1 eV. The transitions between bands are smeared by 0.1 eV, and their lifetimes, which would smooth peaks and dips, are left out.", "A reflectance is a flat surface's at normal incidence, and the colour is that of its mirror reflection in daylight. They and ε are means over polarisations. The film is free-standing and has that mean ε, and the sunlight is AM1.5G. The sphere is far smaller than the wavelength, and a value for a range is a mean over photon energy.", "The lowest plasmon is taken as the first energy at which ε₁ rises through zero with an ε₂ under 2, or under 5 if that zero is sharp. The strongest peak of energy loss can lie far higher. Over 8 eV ε₁ often grazes zero, so the plasmon can be many eV wide, and another zero could have counted. Its energy hasn't been tested against measurement."], "values": {"unscreened_plasma_energy_of_free_electrons_eV": 1.95, "least_unscreened_plasma_energy_over_polarisations_eV": 1.22, "polarisation_of_plasmon_and_onset": "along c", "lowest_plasmon_eV": 10.44, "interband_onset_eV": null, "reflectance_percent": {"450 nm": 49, "550 nm": 49, "633 nm": 46, "650 nm": 45}, "permittivity_at_633_nm": {"ε1": 13, "ε2": 17}, "interband_ε2": {"0.5 eV": 33, "0.75 eV": 8.3, "1 eV": 9.7, "1.25 eV": 13, "1.5 eV": 10, "2 eV": 18, "3 eV": 15, "5 eV": 4.2}, "colour_CIELAB": {"L*": 75, "a*": -1, "b*": 0, "C*": 1}, "sunlight_absorbed_by_an_opaque_piece_percent": 55, "daylight_through_a_10_nm_film_percent": 24, "width_of_hyperbolic_range_eV": 0.0, "absorption_of_a_small_sphere_in_water_um2_per_um3": {"400 to 700 nm": 13, "700 to 1350 nm": 4.9}, "mean_interband_ε2_from_800_to_2500_nm": 13}, "structure": {"cell": {"a": 7.261, "b": 15.839, "c": 7.314}, "sites": [["Ba", "8j", 0.2301, 0.3309, 0], ["Ca", "4a", 0, 0, 0.25], ["Al", "4b", 0.5, 0, 0.25], ["Sn", "8j", 0.2269, 0.6022, 0]], "relaxed_in": "r²SCAN", "starting_structure": "a calculated one from the Alexandria database"}, "ground_state": {"method": "r²SCAN", "program": "dft", "energy_above_hull_meV_per_atom": 107, "magnetic_order": "none"}, "notes_on_the_results": {"notes": ["The free electrons' plasma energy is 1.95 eV (1.7 along a, 1.2 along b and 2.6 along c). The plasmon is given for light polarised along c, where the crystal conducts best. That polarisation's ε₁ first rises through zero at 0.81 eV, but with an ε₂ of 6.3 that is too damped to count as a plasmon. The lowest zero that is sharp, or has little loss, is the plasmon at 10.44 eV.", "Up to 8 eV, the mean ε₂ of the transitions between bands has a local peak of 20 at 2.2 eV. For light polarised along c, the ε₂ of the transitions between bands is already over 1 at 0.3 eV, the lowest energy that is looked at, so no onset is given. A clear window, in which it stays under 1 just above the plasmon, is looked for only where the plasmon lies under 5 eV.", "At 633 nm, depending on the polarisation, it reflects 49% along a, 43% along b and 46% along c, a contrast of 6 points.", "Between 0.5 and 5 eV, a small sphere of it in water absorbs with its most prominent peak at 0.77 eV, where its cross-section for each volume is 7.0 μm² per μm³ and ε is −3.2 + 6.3i for the polarisation that absorbs most. By 5 eV that cross-section has risen further, to 122. The sphere's plasmon needs ε₁ near −3.5 and a small ε₂.", "From 2.49 eV to 2.96 eV, ε₁ is negative for one polarisation and positive for another, and that is the widest of several such stretches. But to count as hyperbolic it has to be larger in size than ε₂ in both, and no such range is 0.05 eV wide. Within that stretch it comes nearest at 2.83 eV, where ε is 2.1 + 17i along a, 3.4 + 20i along b and −2.3 + 13i along c."]}, "run_times": {"this_property": ["r²SCAN single point with independent-particle optics (12 atoms, 147 k-points, 204 bands, k·p interpolation between the k-points): 5.2 min on 4 vCPUs (Intel Xeon)."]}}